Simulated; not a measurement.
{"formula": "Cu3TaTe4", "space_group": "P-43m", "property": "surface energy and band edges", "of": {"face": "(1 0 0)", "terminations": ["Cu, with 2 Te at 1.42 Å beneath it as cut", "2 Te, with Cu2Ta at 1.53 Å beneath it as cut"]}, "method": {"name": "r²SCAN+rVV10 on a slab", "program": "dft"}, "notes": ["The cut breaks 5.7 Cu–Te (2.59 Å) bonds per nm², besides 2.9 Cu–Ta (2.95 Å) contacts, for the two new faces together.", "The slab's two sides differ, so its energy and stress are their means, and any pair of numbers is in the order of the terminations.", "The slab is bare and stoichiometric. A learned potential (PET-OMat) chose its cut.", "The values leave out spin–orbit coupling.", "The remaining notes are on the crystal's structure and ground state.", "r²SCAN+rVV10 puts Cu's and Ag's filled d levels too high, so such a compound's gap is typically 0.6 to 1.1 eV too narrow, and can close."], "caution": "Some of these results are doubtful; see the notes after them.", "values": {"mean_surface_energy_J_per_m2": null, "ionisation_energy_eV": null, "electron_affinity_eV": null}, "structure": {"cell": {"a": 5.903}, "sites": [["Cu", "3c", 0, 0.5, 0.5], ["Ta", "1b", 0.5, 0.5, 0.5], ["Te", "4e", 0.2409, 0.2409, 0.2409]], "relaxed_in": "r²SCAN+rVV10", "starting_structure": "a calculated one from the Materials Project", "slab": {"atoms": 32, "thickness_A": 23.6, "surface_cell": {"a": 5.9, "b": 5.9, "gamma": 90.0}}}, "ground_state": {"method": "r²SCAN+rVV10", "program": "dft", "energy_above_hull_meV_per_atom": 0, "magnetic_order": "none"}, "notes_on_the_results": {"notes": ["As cut, the slab has an electric field inside, from a polar cut or from charge that passes between its sides, and it wasn't relaxed. Another termination of this face needn't have one. Such a field tilts a slab's levels, and makes its energy depend on its thickness. So its figures are unreliable, and none is given as a value."], "on_the_method": {"known_error": "None applies, since it gives no value."}}, "run_times": {"this_property": ["The learned potential PET-OMat, first guess at the structure, which DFT may not use (8 atoms): 17 s on 4 vCPUs (Intel Xeon).", "The learned potential PET-OMat, screening and relaxations of candidate slabs, 3 runs (at most 128 atoms): from 42 s (1 face) to 3.3 min (8 faces) on 16 vCPUs, summing to 4.8 min.", "r²SCAN+rVV10 single point, 9 runs (cell with vacuum): from 17 s (32 atoms, 16 k-points) to 1.7 min (48 atoms, 49 k-points) on 16 vCPUs (AMD EPYC), summing to 7.9 min.", "r²SCAN+rVV10 single point, 10 runs: from 6 s (8 atoms, 72 k-points) to 1.9 min (8 atoms, 980 k-points) on 4 vCPUs, summing to 7.5 min.", "r²SCAN+rVV10 relaxation in a fixed cell, 7 runs (cell with vacuum): from 18 s (32 atoms, 4 k-points, 5 steps) to 93 s (48 atoms, 25 k-points, 4 steps) on 16 vCPUs (AMD EPYC), summing to 4.9 min.", "r²SCAN+rVV10 single point with band energies, 3 runs (cell with vacuum): from 75 s (64 atoms, 9 k-points, bands at 10 k-points) to 2.3 min (40 atoms, 12 k-points, bands at 29 k-points) on 16 vCPUs (AMD EPYC), summing to 5.5 min.", "r²SCAN+rVV10 single point with band energies, 2 runs (8 atoms, bands at 1 k-point): 8 s (32 k-points) and 9 s (5×5×5 k-mesh) on 4 vCPUs (AMD EPYC).", "HSE06 single point with band energies (8 atoms, 5×5×5 k-mesh, bands at 6 k-points): 42 s on 16 vCPUs (Intel Xeon).", "HSE06 single point, 3 runs (cell with vacuum): from 17 min (24 atoms, 6 k-points) to 64 min (48 atoms, 4 k-points) on 16 vCPUs (AMD EPYC), summing to 1.9 h.", "Together these used 36 vCPU-hours.", "These runs were for 4 cuts of its faces together."]}}